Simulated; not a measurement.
{"formula": "C22H28I2N4Ni", "space_group": "P-1", "property": "band gap", "method": {"name": "HSE06, without phonons or spin–orbit coupling, but for the values that name the coupling", "program": "dft", "known_error": ""}, "notes": ["The change that spin–orbit coupling makes to the gap is from HSE06 made self-consistent with it.", "Coordinates of k are in the reciprocal axes of the conventional cell."], "structure": {"cell": {"a": 8.06, "b": 8.732, "c": 9.794, "alpha": 111.12, "beta": 110.77, "gamma": 96.21}, "sites": [["N", "2i", 0.0428, 0.1741, 0.3282], ["N", "2i", 0.2107, 0.8161, 0.8432], ["H", "2i", 0.1189, 0.3042, 0.6663], ["H", "2i", 0.1045, 0.5682, 0.2415], ["H", "2i", 0.1957, 0.0313, 0.4289], ["H", "2i", 0.1953, 0.6303, 0.006], ["H", "2i", 0.2692, 0.0996, 0.3038], ["H", "2i", 0.3135, 0.2492, 0.5009], ["H", "2i", 0.3423, 0.9429, 0.0903], ["H", "2i", 0.3664, 0.5773, 0.9387], ["H", "2i", 0.3874, 0.5502, 0.432], ["H", "2i", 0.3891, 0.2207, 0.7785], ["H", "2i", 0.4653, 0.6644, 0.7274], ["H", "2i", 0.4875, 0.8719, 0.9955], ["H", "2i", 0.4707, 0.6064, 0.2192], ["H", "2i", 0.4318, 0.8102, 0.285], ["Ni", "1a", 0, 0, 0], ["C", "2i", 0.0059, 0.6878, 0.4187], ["C", "2i", 0.0489, 0.7483, 0.5823], ["C", "2i", 0.0565, 0.8703, 0.8311], ["C", "2i", 0.1322, 0.6173, 0.3682], ["C", "2i", 0.2121, 0.7407, 0.6924], ["C", "2i", 0.2155, 0.136, 0.395], ["C", "2i", 0.2942, 0.6078, 0.4778], ["C", "2i", 0.3382, 0.6698, 0.6424], ["C", "2i", 0.3368, 0.6778, 0.0255], ["C", "2i", 0.353, 0.8362, 0.9949], ["C", "2i", 0.4706, 0.7208, 0.1978], ["I", "2i", 0.1597, 0.2591, -0.0006]], "relaxed_in": "r²SCAN+rVV10", "starting_structure": "a measured one from the Crystallography Open Database"}, "values": {"band_gap_eV": 3.98, "gap_type": "indirect, but nearly direct", "valence_top_at": "zone-boundary point k = (0.5, 0.5, −0.5)", "conduction_bottom_at": "Γ", "least_direct_gap_eV": 4.01, "least_direct_gap_at": "Γ", "band_gap_with_spin_orbit_eV": 3.8, "gap_type_with_spin_orbit": "indirect", "least_direct_gap_with_spin_orbit_eV": 3.84}, "ground_state": {"method": "r²SCAN+rVV10", "program": "dft", "energy_above_hull_meV_per_atom": 143, "band_gap_eV": 2.22, "band_gap_with_spin_orbit_eV": 2.17, "magnetic_order": "none"}, "notes_on_the_results": {"notes": ["The remaining notes are on the crystal's structure and ground state.", "Its volume ends 6% smaller than in the measured structure from which it began. The calculation leaves out thermal and zero-point expansion."]}, "run_times": {"this_property": ["HSE06 single point with band energies (57 atoms, 3×3×3 k-mesh, bands at 8 k-points): 54 s on 32 vCPUs (Intel Xeon).", "HSE06 single point with band energies (57 atoms, 8 k-points, bands at 2 k-points): 25 s on 16 vCPUs (Intel Xeon).", "HSE06+SOC single point with band energies (57 atoms, 8 k-points, bands at 2 k-points): 2.0 min on 32 vCPUs (AMD EPYC).", "Together these used 1.7 vCPU-hours."]}}